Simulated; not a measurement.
{"formula": "SnO2", "space_group": "P4_2/mnm", "property": "the optical frequencies, with the atoms that move in each", "method": {"name": "lattice dynamics at Γ, starting from the crystal as relaxed in revPBE", "program": "our DFT code", "run_in": "revPBE", "as_run": ["Our DFT code calculated the vibrations at Γ by perturbation theory in revPBE, for the relaxed crystal."], "in_general": "The harmonic frequencies at the zone centre of the primitive cell are calculated in the ground state's own method and magnetic order, for a metal or an insulator. They leave out the longitudinal shift, anharmonicity and the rest of the zone, so they can't show that a crystal is stable. Against 15 or more crystals' measurements, r²SCAN's and HSE06's highest frequency was typically 2 or 3% off, more if soft. Our DFT code gives the force constants, or VASP the forces on displaced atoms, from which our own scripts take them. The scripts impose the crystal's symmetry and the acoustic sum rule, and find the modes."}, "notes": ["Our DFT code calculated the vibrations at Γ by perturbation theory in revPBE, for the relaxed crystal."], "values": {"lowest_optical_vibration_at_Γ_in_cm⁻¹": 114, "highest_vibration_at_Γ_without_the_longitudinal_shift_in_cm⁻¹": 692}, "structure": {"cell": {"a": 4.862, "c": 3.247}, "sites": [["Sn", "2a", 0, 0, 0], ["O", "4f", 0.3068, 0.3068, 0]], "relaxed_in": "revPBE", "starting_structure": "a measured one from the Crystallography Open Database"}, "notes_on_the_results": {"notes": ["Optical vibrations at Γ in cm⁻¹, each with the element that has the largest share of its kinetic energy: 114 (100% O), 140 (93% Sn), 220 (×2, 80% O), 253 (×2, 94% Sn), 340 (100% O), 422 (79% O), 429 (×2, 100% O), 517 (93% O), 533 (×2, 92% O), 570 (100% O), 692 (100% O). In a polar crystal these are the transverse frequencies.", "Each element's frequency in cm⁻¹, if one of its atoms moved in every primitive cell, all in step, with the other atoms held, as a root mean square over sites and directions: Sn 208 and O 438. That leaves out the forces between an atom and its own copies, the nearest 3.2 Å away, so an atom that moved alone could be far faster. The root mean square of all the frequencies at Γ, with the three acoustic ones as zero, is 377 cm⁻¹."]}, "run_times": {"this_calculation": ["Our DFT code, revPBE DFPT Γ-point phonons with their ground state (6 atoms, 504 k-points): 14 s on 16 vCPUs (Intel Xeon)."]}}